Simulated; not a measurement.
{"title": "A matched pair for the selective deposition of Ru: RuCp₂, with butanal as the inhibitor, on Ru(0001) and on SiO₂", "precursor": "RuCp₂ [bis(cyclopentadienyl)ruthenium]", "inhibitor": "butanal", "co-reactant": "H₂ [hydrogen]", "series": ["Selective deposition: each precursor, after butanal, on two surfaces. The first is bare Ru(0001), and the second is amorphous SiO₂ with 4.1 OH per nm²", "Selective deposition: RuCp₂ [bis(cyclopentadienyl)ruthenium], after each inhibitor, on two surfaces. The first is bare Ru(0001), and the second is amorphous SiO₂ with 4.1 OH per nm²"], "method": "Plane-wave PAW DFT, on periodic slabs. Learned potentials quenched any glass and proposed the poses and paths, and r²SCAN+rVV10 refined the lowest, so it gives the structures, bond lengths and charges. The other functionals' energies are single points on those structures, with hybrids only where the slab has a gap. A lower pose or path may exist, and only a few sorts of first reaction were searched. On a layer those were up to three sorts at what is left of the surface, and one attack on the inhibitor.", "known_errors": "Such calculations failed our test of whether they predict a measured selectivity. A kinetic rule, which we fixed beforehand, turned their energies into a call of growth on one surface, on the other, or with no selectivity. It was right for 22 of 50 published cases (44%), where always saying “no selectivity” is right for 25. Of the 25 selective cases it got 6 and had 3 backwards, and it called 9 of the other 25 selective. Where all the functionals agreed it was right for 19 of 38. On 24 further cases it got 11, as does that same guess. This tests the slabs, the energies and that rule together, and says nothing of any one energy's accuracy. The simpler comparisons of rates that are given here weren't tested themselves, and neither they nor the methods' agreement should be read as a forecast of whether or where a film grows. Each surface is one small, ideal patch, which is taken to stay as it is. A rate is that of the most reactive site that was found, however scarce, so a face with few such sites can seem as reactive as one with many. Steps, grain boundaries, dirt, later reactions, the precursor's decomposition in the gas and the growth of nuclei are left out, so a ratio of first steps' rates isn't a film's selectivity. This method's transition states missed our check against measurements: r²SCAN+rVV10 put 18 of 19, mostly of small molecules on silicon and metals, lower against the gas than experiments do, and was off by 0.38 eV on average (76% of their mean size, or 3.7 decades in a rate at 250 °C), and rev-vdW-DF2 by 0.30 eV (59%). A second check judged r²SCAN+rVV10's mean errors by pass marks that we fixed beforehand. Its measurements are mostly of small molecules, and its desorptions mostly of weakly bound ones, near 200 K. The 55 free-energy barriers to desorption from metals were 22% off, mostly too high, which passes, but is no better than guessing one value for all (rev-vdW-DF2 was 30% off, mostly too low, and misses). Without Au and Ag r²SCAN+rVV10's error is 32%, which would miss. The 31 on bare oxides and graphite were 18% off, which passes (rev-vdW-DF2 was 29% off, and misses). The 20 prefactors of desorption were 1.5 decades off, mostly too high, which only just passes, but is no better than guessing one value for all. The 16 free-energy barriers to a first reaction on metals were 26% off, mostly too low, which misses (rev-vdW-DF2 was 26% off, mostly too low, and misses). The 14 free-energy barriers to a layer's decomposition on metals were 51% off, mostly too high, which misses, and is no better than guessing one value for all (rev-vdW-DF2 was 50% off, and misses). The worst was four times too high, in a perfect layer that left its fragments no free site, and 3 more layers gave no value. The 10 chances that a precursor reacts at a collision were 4.2 decades off, too high in 8, which misses, and is no better than guessing one value for all (rev-vdW-DF2 was 4.0 decades off, too high in 8, and misses). About half of those references are our estimates from the dose that saturates a face, whereas the calculation is for its best site. The 12 chances that H₂ or CH₄ reacts at a collision with a metal were 1.6 decades off, too high in 12, which passes (rev-vdW-DF2 was 1.0 decades off, too high in 10, and passes). The 43 full layers' densities were 27% off, which misses. On metals the outcome was right for 42 of 43 molecules that react on heating, and 18 of 27 that leave whole, which misses. Another 5 of its slowest cases hadn't ended. No rate was checked for a precursor of Mo, Ru or Hf, on a native oxide, or for any precursor on a layer. The SiO₂ slab isn't in its lowest form. The values here count from the slab as it was prepared, unless they say otherwise.", "definitions": "Energies are electronic ones, in eV, with no zero-point term. A binding energy, a top and a reaction energy count from the surface and the molecule apart, and are negative where they lie lower. A reaction's top is its highest saddle, or what stands in for one, and its products may lie higher still. Its barrier is that top above the whole molecule's bound state, as it's given. No barrier was searched between that state and the gas or a path's start, so the desorption barrier is taken as the binding's size. A reaction's values are those of the site where its path was followed, and its product may lie lower at another. A table of the fastest reaction's rates takes each method's own fastest at each temperature. But on a layer each reaction's way in from the gas was followed too, and gives the top where it's the harder step. A layer's loss counts from the intact layer, with any co-reactant apart. It's that of one of the better-held molecules, so a weaker one may go sooner, and the last ones later. A method that has no value for it is given r²SCAN+rVV10's in the fates. Those and the uptakes are a freshly dosed layer's, before any co-reactant. A star marks what is bound to the surface, and ·H a molecule or ligand that has taken up a hydrogen.", "rates": {"about": "Rates are by transition-state theory, from each named method's energies on r²SCAN+rVV10's structures, with a value for each temperature. The spread is the range of the methods' logarithms. rev-vdW-DF2 and optB88-vdW are close kin, so their agreement shows little. Gases are ideal, with their translation, rigid rotation, symmetry number and spin. Calculated vibrations are r²SCAN+rVV10's harmonic ones, of the whole molecule and of the surface's light atoms that it engages. A small imaginary one counts as real, and any under 50 cm⁻¹ is raised to that. Estimated vibrations come from a rule of ours, which turns a gas's rigid motions into soft vibrations and is fitted to calculated ones, so their prefactors are only typical ones. On 919 calculated states, most of them outside that fit, it misses the free energy's thermal part by 12% on average (about 13-fold in a rate at 280 °C), and by far more with bulky ligands, so it's shifted to match a like calculated state where there is one. For a bulky precursor that is bonded or reacting on an insulator's layer, that shift instead comes from fits of ours to how tightly its structure is held, made on about 4,000 calculated states. With each face left out in turn, they miss those states' thermal part by 5% on average (about threefold in a rate at 250 °C). They're less sure in the most crowded states, and at a top that is no saddle. On a conductor's layer the same fits are used, and are less sure, since they were made on insulators. They're corrected there by half of their mean miss on the clean face, for that precursor or else for others. Every site is taken to cover 0.2 nm², to match the calculated one, to ignore its neighbours and to trap each molecule that strikes it while it's empty. Desorption follows from that by detailed balance. “At once” marks a constant over kT/h, about 10¹³ s⁻¹, where this theory fails and no spread is given. A reaction's rate is how fast an unreacted site is converted for good, if that were its only reaction. A product can fall back until its by-product leaves, or until a further step uses it up, which is assumed to take a second. Only the time that a site spends unreacted is counted, so a rate can exceed that step's. A layer's group that leaves as a molecule counts as lost only once it's in the gas. An H atom that splits off an arriving molecule on a metal is assumed not to return. The rate includes the wait for a molecule, so it can't exceed the collisions, and methods that all reach that limit may still differ on the barrier. Tunnelling, other conformers and a weakly bound molecule's free gliding are left out, so the spread isn't the whole error. These are single steps on an ideal face, and not rates of growth.", "celsius": [150, 250, 350], "pressures_Pa": {"precursor": 10, "inhibitor": 100, "co-reactant": 100}}, "surfaces": {"Ru(0001)": {"is": "bare Ru(0001)", "work_function_eV": {"r²SCAN+rVV10": 5.15}}, "SiO₂": {"is": "amorphous SiO₂ with 4.1 OH per nm²", "note": "This is one patch of 1.5 nm² of one glass, whose sites differ from each other and from other patches'. It has strained small rings, and hollows about 5 Å deep.", "slab's_band_edges_from_the_vacuum_eV": {"r²SCAN+rVV10": {"highest_filled": -8.15, "lowest_empty": -1.93}, "HSE06-D3(BJ)": {"highest_filled": -9.09, "lowest_empty": -1.75}}}}, "precursor_on_the_clean_surfaces": {"Ru(0001)": {"cell": "1.01 nm², 64 atoms before the gas, 3×3 k-points and 510 eV", "doubts": ["Some of these results are doubtful; see the notes after them."], "whole_molecule": {"shortest_distances_Å": {"its Ru to the face's Ru": 2.47, "its C to the face's Ru": 2.13}, "its_most_stretched_bond": "Ru–C, by 111%", "bader_charge_of_the_bound_molecule_e": -0.47, "binding_energy_eV": {"r²SCAN+rVV10": -2.71, "rev-vdW-DF2": -2.33, "optB88-vdW": -2.21, "spread": "0.50 eV (18%)"}, "vibrations": "calculated"}, "fastest_reaction_by_r²SCAN+rVV10_at_250_C": {"equation": "RuCp₂ → C₁₀H₉Ru* + H*, by C–H scission", "doubts": ["Some of these results are doubtful; see the notes after them."], "sort": "scission of one of its C–H bonds", "lengths_at_its_top_Å": {"C–H, parting": 1.55}, "bader_charge_of_the_gas's_atoms_at_its_end_e": -0.76, "vibrations": "calculated", "log10_prefactor_per_second_at_250_C": 12.5, "notes_on_the_results": {"doubts": ["By r²SCAN+rVV10 at 250 °C its H could return within a second, so its rate holds only if that H is carried off."]}}, "log10_rate_of_the_fastest_reaction_per_site_per_second": {"r²SCAN+rVV10": [4.2, 4.2, 4.1], "rev-vdW-DF2": [4.2, 4.2, 4.1], "optB88-vdW": [4.2, 4.2, 4.1], "spread": [0.0, 0.0, 0.0]}, "notes_on_the_results": {"doubts": ["The bound molecule comes within 2.9 Å of its periodic image, so its energy includes that contact.", "The bound molecule has a bond far longer than in the gas (Ru–C, by 111%), so it's only loosely called whole. Its binding, and the barriers that count from it, are those of a molecule that has already opened or partly come apart."]}}}, "inhibitor_on_the_clean_surfaces": {"Ru(0001)": {"cell": "1.01 nm², 64 atoms before the gas, 3×3 k-points and 540 eV", "whole_molecule": {"shortest_distances_Å": {"its C to the face's Ru": 2.16, "its O to the face's Ru": 2.12, "its H to the face's Ru": 1.82}, "its_most_stretched_bond": "C–O, by 12%", "bader_charge_of_the_bound_molecule_e": -0.56, "binding_energy_eV": {"r²SCAN+rVV10": -1.67, "rev-vdW-DF2": -1.35, "optB88-vdW": -1.28, "spread": "0.39 eV (23%)"}, "vibrations": "calculated", "desorption": {"log10_prefactor_per_second_at_250_C": 18.3, "log10_rate_constant_per_second": {"r²SCAN+rVV10": [-1.5, 2.3, 4.8], "rev-vdW-DF2": [2.2, 5.3, 7.4], "optB88-vdW": [3.1, 6.0, 8.0], "spread": [4.6, 3.7, 3.2]}}}, "fastest_reaction_by_r²SCAN+rVV10_at_250_C": {"equation": "butanal → C₄H₇O* + H*, by C–H scission", "doubts": ["Some of these results are doubtful; see the notes after them."], "sort": "scission of one of its C–H bonds", "lengths_at_its_top_Å": {"C–H, parting": 1.49}, "bader_charge_of_the_gas's_atoms_at_its_end_e": -0.89, "barrier_eV": {"r²SCAN+rVV10": 0.11, "rev-vdW-DF2": 0.15, "optB88-vdW": 0.22, "spread": "0.11 eV (100%)"}, "top_eV": {"r²SCAN+rVV10": -1.56, "rev-vdW-DF2": -1.21, "optB88-vdW": -1.06, "spread": "0.50 eV (32%)"}, "vibrations": "calculated", "log10_prefactor_per_second_at_250_C": 13.0, "notes_on_the_results": {"doubts": ["Its reaction energy is that of a lower form of the product, to which no way was calculated."]}}}, "SiO₂": {"cell": "1.45 nm², 101 atoms before the gas, 1×1 k-points and 540 eV", "whole_molecule": {"shortest_distances_Å": {"its O to the face's H": 1.8}, "bader_charge_of_the_bound_molecule_e": 0.05, "binding_energy_eV": {"r²SCAN+rVV10": -1.19, "rev-vdW-DF2": -1.14, "optB88-vdW": -1.36, "HSE06-D3(BJ)": -1.23, "ωB97M-V": -1.19, "spread": "0.22 eV (18%)"}, "vibrations": "calculated", "desorption": {"log10_prefactor_per_second_at_250_C": 18.0, "log10_rate_constant_per_second": {"r²SCAN+rVV10": [5.1, 7.6, 9.2], "rev-vdW-DF2": [5.7, 8.1, 9.6], "optB88-vdW": [3.0, 5.9, 7.8], "HSE06-D3(BJ)": [4.6, 7.2, 8.9], "ωB97M-V": [5.1, 7.6, 9.2], "spread": [2.7, 2.2, 1.8]}}}, "fastest_reaction_by_r²SCAN+rVV10_at_250_C": {"equation": "O–H* + butanal → O–(butanal·H)*", "doubts": ["Some of these results are doubtful; see the notes after them."], "sort": "addition of the face's O–H across its C=O bond", "lengths_at_its_top_Å": {"O–H, parting": 1.63, "H–O, forming": 1.02, "C–O, forming": 2.07}, "bader_charge_of_the_gas's_atoms_at_its_end_e": -0.03, "barrier_eV": {"r²SCAN+rVV10": 1.19, "rev-vdW-DF2": 1.15, "optB88-vdW": 1.25, "HSE06-D3(BJ)": 1.35, "ωB97M-V": 1.41, "spread": "0.26 eV (22%)"}, "top_eV": {"r²SCAN+rVV10": 0.0, "rev-vdW-DF2": 0.01, "optB88-vdW": -0.12, "HSE06-D3(BJ)": 0.12, "ωB97M-V": 0.22, "spread": "0.34 eV"}, "vibrations": "calculated", "log10_prefactor_per_second_at_250_C": 12.4, "notes_on_the_results": {"doubts": ["By r²SCAN+rVV10 at 250 °C its product mostly falls back, so its rate rests on the assumed further step, and would be higher if that is quicker."]}}, "other_reactions": [{"equation": "butanal → C₄H₈O*, with new covalent bonds", "r²SCAN+rVV10": {"top_eV": 0.66}}]}}, "inhibitor_layers": {"Ru(0001)": {"form": "a layer of C₄H₇O from butanal, held by C–Ru and O–Ru bonds (butanal → C₄H₇O* + ½ H₂)", "molecules_in_the_cell": 6, "molecules_per_nm2": 3.8, "height_Å": 4.8, "bonds_to_the_face": {"C–Ru": {"for_each_molecule": 3.0, "mean_Å": 2.32}, "O–Ru": {"for_each_molecule": 1.5, "mean_Å": 2.18}}, "share_of_the_face_hidden_from_above": 0.96, "widest_opening_from_above_Å": 0.7, "widest_opening_with_one_missing_Å": 2.8, "energy_of_adding_the_first_eV": {"r²SCAN+rVV10": -1.62, "rev-vdW-DF2": -1.35, "optB88-vdW": -1.27, "spread": "0.35 eV (22%)"}}, "SiO₂": {"no_layer": "No layer was built, since by r²SCAN+rVV10 the whole molecule leaves within a second even at 100 °C, and no reaction that was found would leave a lasting product within an hour at 1 kPa and up to 400 °C."}}, "precursor_on_a_full_layer": {"Ru(0001)": {"not_searched": ["The products of an attack at the O that anchors the inhibitor, with a ligand going to the face's Ru didn't keep their bonds as DFT relaxed them."], "whole_molecule": {"shortest_distances_Å": {"its H to an inhibitor's O": 2.51}, "height_of_its_Ru_above_the_undisturbed_layer's_highest_heavy_atom_Å": 2.3, "bader_charge_of_the_bound_molecule_e": 0.02, "binding_energy_eV": {"r²SCAN+rVV10": -0.72, "rev-vdW-DF2": -0.61, "optB88-vdW": -0.83, "spread": "0.22 eV (31%)"}, "vibrations": "estimated", "desorption": {"log10_prefactor_per_second_at_250_C": 16.3, "log10_rate_constant_per_second": {"r²SCAN+rVV10": [9.0, 10.4, 11.4], "rev-vdW-DF2": [10.3, 11.5, 12.2], "optB88-vdW": [7.8, 9.4, 10.5], "spread": [2.5, 2.1, 1.7]}}}, "fastest_reaction_by_r²SCAN+rVV10_at_250_C": {"equation": "RuCp₂ → C₁₀H₉Ru* + H*, by C–H scission", "doubts": ["Some of these results are doubtful; see the notes after them."], "sort": "scission of one of its C–H bonds", "lengths_at_its_top_Å": {"C–H, parting": 1.66}, "barrier_eV": {"r²SCAN+rVV10": 1.87, "rev-vdW-DF2": 1.94, "optB88-vdW": 1.9, "spread": "0.07 eV (4%)"}, "top_eV": {"r²SCAN+rVV10": 1.15, "rev-vdW-DF2": 1.33, "optB88-vdW": 1.07, "spread": "0.26 eV (23%)"}, "reaction_energy_eV": {"r²SCAN+rVV10": -0.24, "rev-vdW-DF2": -0.01, "optB88-vdW": -0.29, "spread": "0.28 eV (117%)"}, "vibrations": "estimated", "log10_prefactor_per_second_at_250_C": 11.2, "notes_on_the_results": {"doubts": ["The search moved inhibitors by up to 3.5 Å across the face, and the energies include that. No barrier to those moves was calculated, so the layer may block more than this shows."]}}, "log10_rate_of_the_fastest_reaction_per_site_per_second": {"r²SCAN+rVV10": [-13.5, -11.1, -9.5], "rev-vdW-DF2": [-15.5, -12.8, -10.9], "optB88-vdW": [-12.5, -10.3, -8.9], "spread": [3.0, 2.5, 2.0]}}}, "precursor_on_a_layer_with_one_molecule_missing": {"Ru(0001)": {"not_searched": ["The products of an attack at the O that anchors the inhibitor, with a ligand going to the face's Ru didn't keep their bonds as DFT relaxed them."], "whole_molecule": {"shortest_distances_Å": {"its H to the face's Ru": 3.01}, "height_of_its_Ru_above_the_undisturbed_layer's_highest_heavy_atom_Å": 1.2, "bader_charge_of_the_bound_molecule_e": 0.0, "binding_energy_eV": {"r²SCAN+rVV10": -0.89, "rev-vdW-DF2": -0.78, "optB88-vdW": -1.02, "spread": "0.24 eV (27%)"}, "vibrations": "estimated", "desorption": {"log10_prefactor_per_second_at_250_C": 16.3, "log10_rate_constant_per_second": {"r²SCAN+rVV10": [7.0, 8.8, 10.0], "rev-vdW-DF2": [8.3, 9.8, 10.9], "optB88-vdW": [5.4, 7.5, 8.9], "spread": [2.9, 2.3, 2.0]}}}, "fastest_reaction_by_r²SCAN+rVV10_at_250_C": {"equation": "RuCp₂ → C₁₀H₉Ru* + H*, by C–H scission", "doubts": ["Some of these results are doubtful; see the notes after them."], "sort": "scission of one of its C–H bonds", "lengths_at_its_top_Å": {"C–H, parting": 1.47}, "barrier_eV": {"r²SCAN+rVV10": 0.22, "rev-vdW-DF2": 0.42, "optB88-vdW": 0.59, "spread": "0.37 eV (168%)"}, "top_eV": {"r²SCAN+rVV10": -0.67, "rev-vdW-DF2": -0.36, "optB88-vdW": -0.43, "spread": "0.31 eV (46%)"}, "reaction_energy_eV": {"r²SCAN+rVV10": -1.56, "rev-vdW-DF2": -1.19, "optB88-vdW": -1.25, "spread": "0.37 eV (24%)"}, "vibrations": "estimated", "log10_prefactor_per_second_at_250_C": 11.5, "notes_on_the_results": {"doubts": ["By r²SCAN+rVV10 at 250 °C its H could return within a second, so its rate holds only if that H is carried off.", "The search moved inhibitors by up to 1.6 Å across the face, and the energies include that. No barrier to those moves was calculated, so the layer may block more than this shows."]}}, "log10_rate_of_the_fastest_reaction_per_site_per_second": {"r²SCAN+rVV10": [4.2, 4.2, 4.1], "rev-vdW-DF2": [4.1, 3.6, 2.9], "optB88-vdW": [4.2, 3.9, 3.4], "spread": [0.1, 0.6, 1.2]}}}, "comparison": {"about": "These are calculated steps on ideal slabs, and no forecast of whether or where a film grows, even where the methods agree. A rule that we built on such steps called 22 of 50 published cases of selective deposition rightly (44%), where always saying “no selectivity” gets 25. What follows comes from the same states as the rates above. The precursor's uptake is how often an empty site gains it for at least a second. Where the bound molecule stays that long, every collision is assumed to count, less any that a calculated saddle before that state turns back. Otherwise it's the collisions times the chance of its likeliest reaction that leaves its central atom there. It has a range where a product can fall back or carry that atom off, or where the whole molecule, if it ignored its neighbours, would fill most sites but leaves within a second, as the further step that uses that state up takes a second or no time. Where r²SCAN+rVV10 has a by-product leave within that second, its calculated exit is the further step, and gives no range. By our own criterion the inhibitor stays where a lone molecule takes the layer's form within 100 s at 100 Pa, and then can't return to the gas within a second. A form that loses an H to a metal, or an acidic one to a bare metallic nitride's N or a metal's adsorbed O (whose hop to the metal is assumed), stays instead unless it's over 0.2 eV uphill in free energy, with that H adsorbed or gone as H₂ at 0.1 Pa, and always where we lack the H's energy. The layer is then taken to be complete, unless heat removes one of its molecules, or takes one over the top of a scission on a metal (other than a β hydrogen's), within a second, which may only thin it, and the precursor then has no rate. Nor has it where a form that wouldn't last crosses such a top, or loses one of two fragments other than H, sooner than it returns to the gas. Otherwise, where no form stays the surface is taken to be clean, though a few molecules may still break there, and where only another form does, whose layer wasn't calculated, the precursor has no rate. A layer is full by our own cut-off on what a further molecule gains, and a missing molecule's site is as it was before the inhibitor came. Further bonds, cross-links and reactions of a molecule's leftover ligands are left out, and only a few sorts of loss were searched. A form that has given off a by-product is assumed not to return, though on a hydroxylated oxide it might, by taking a neighbouring OH's proton.", "the_inhibitor's_fate": {"Ru(0001)": {"note": "These leave out its decomposition, which has no calculated rate.", "r²SCAN+rVV10": ["stays unless it decomposes", "stays unless it decomposes", "stays unless it decomposes"], "rev-vdW-DF2": ["stays unless it decomposes", "stays unless it decomposes", "stays unless it decomposes"], "optB88-vdW": ["stays unless it decomposes", "stays unless it decomposes", "stays unless it decomposes"]}, "SiO₂": {"r²SCAN+rVV10": ["reacts too slowly to stay", "reacts too slowly to stay", "reacts too slowly to stay"], "rev-vdW-DF2": ["reacts too slowly to stay", "reacts too slowly to stay", "reacts too slowly to stay"], "optB88-vdW": ["reacts too slowly to stay", "reacts too slowly to stay", "reacts too slowly to stay"], "HSE06-D3(BJ)": ["reacts too slowly to stay", "reacts too slowly to stay", "reacts too slowly to stay"], "ωB97M-V": ["reacts too slowly to stay", "reacts too slowly to stay", "reacts too slowly to stay"]}}, "log10_of_the_precursor's_uptake_on_Ru(0001)_over_that_on_SiO₂": {"without the inhibitor": {"r²SCAN+rVV10": ["12.3 to 17.2", 14.6, 12.2], "rev-vdW-DF2": ["13.1 to 17.4", 14.6, 12.2], "optB88-vdW": ["8.4 to 13.1", 11.6, 9.7], "spread": [4.7, 3.0, 2.5]}}, "at_250_C": {"the inhibitor": "By r²SCAN+rVV10, on Ru(0001) the inhibitor stays unless it decomposes, and on SiO₂ it reacts too slowly to stay. On Ru(0001) no rate is given for the layer's loss by heat or H₂. The film's own surface is like Ru(0001), so in this model further doses of the inhibitor would fare on the film as they do there.", "without the inhibitor": "By r²SCAN+rVV10, on Ru(0001) the precursor binds by 2.7 eV and stays, and is assumed to be taken up at every collision, which is an upper limit, as any barrier on its way in is left out. On Ru(0001) its bound state already has a bond far longer than in the gas, and so is partly reacted. On SiO₂ the precursor is taken up by reacting (O–H* + RuCp₂ → O–Ru(C₅H₅)* + CpH), at under 10^-10 s⁻¹. Its calculated uptake is at least tenfold faster on Ru(0001) by all 3 methods."}}}